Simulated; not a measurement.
{"material": "amorphous Si₇₃Ge₂₇ oxide", "nominal_atomic_percent": {"Ge": 9.0, "O": 66.67, "Si": 24.33}, "how_its_cells_were_made": "The learned potential PET-MAD-S 1.6 cooled 6 melts of about 100 atoms (starting temperature 4200 to 4500 K) at 93 to 99 K/ps, with its pressure corrected to DFT's, to 45% of their starting temperature, and then to 300 K in a few ps. VASP, in r²SCAN+rVV10 without spin, then relaxed each glass's atoms and volume at 0 K. Springs kept the hot anions from pairing. So fast a quench leaves more disorder than a real glass has, and the composition may really crystallise or unmix.", "cell": "Number 3 of 6. One cell's values scatter about the glass's.", "atoms_in_the_cell": {"Ge": 9, "O": 66, "Si": 24}, "structure": {"method": "A learned potential's quench, last relaxed in r²SCAN+rVV10 by our DFT code.", "cubic_cell_side_angstrom": 11.5, "positions_angstrom": {"Ge": [[8.48, 3.05, 3.68], [3.37, 6.09, 10.87], [8.94, 3.11, 9.32], [8.77, 8.27, 7.02], [9.25, 5.36, 1.92], [8.1, 0.21, 10.46], [9.57, 7.81, 0.08], [9.96, 3.29, 6.42], [0.64, 6.46, 1.15]], "O": [[9.68, 6.08, 3.42], [10.4, 8.56, 7.55], [3.28, 2.91, 1.15], [4.48, 7.04, 0.33], [7.65, 8.74, 3.13], [4.1, 6.65, 3.04], [9.79, 11.33, 10.27], [7.29, 4.21, 4.27], [9.34, 4.93, 6.68], [4.86, 4.98, 4.77], [8.38, 3.93, 1.97], [1.3, 2.95, 2.84], [6.64, 4.91, 6.72], [8.96, 10.99, 2.76], [3.69, 0.87, 5.91], [1.22, 3.63, 11.03], [8.06, 9.87, 7.16], [7.57, 0.24, 0.61], [0.3, 6.93, 9.07], [5.44, 2.74, 5.65], [11.02, 5.02, 1.12], [1.98, 8.49, 4.52], [3.69, 2.23, 3.68], [2.27, 0.64, 1.99], [7.11, 10.6, 9.5], [0.8, 7.14, 2.72], [7.99, 6.92, 7.83], [2.79, 8.51, 1.81], [3.75, 4.42, 10.56], [0.17, 3.46, 6.1], [9.47, 8.04, 9.88], [1.63, 4.96, 7.78], [1.79, 7.48, 7.01], [3.08, 0.12, 8.34], [8.88, 2.42, 5.37], [2.9, 6.77, 9.34], [0.15, 9.55, 9.73], [8.84, 7.67, 5.39], [9.86, 2.48, 7.99], [10.1, 3.79, 10.45], [3.73, 9.85, 6.47], [0.88, 9.94, 2.69], [10.2, 8.66, 3.43], [5.72, 9.38, 4.81], [0.77, 0.57, 9.62], [6.34, 11.02, 2.82], [7.89, 1.87, 9.94], [7.64, 1.72, 2.93], [2.99, 1.9, 10.22], [9.15, 9.21, 0.99], [4.45, 7.35, 5.7], [1.64, 2.36, 8.02], [5.82, 8.83, 7.51], [11.31, 7.65, 0.24], [2.12, 5.88, 0.58], [2.38, 5.98, 4.94], [11.39, 7.01, 5.23], [8.67, 6.45, 0.69], [5.32, 8.76, 2.16], [2.82, 3.36, 5.94], [5.64, 11.38, 7.47], [10.29, 3.23, 3.49], [7.98, 4.5, 8.91], [11.35, 0.75, 2.88], [0.32, 11.06, 0.46], [10.93, 2.42, 1.04]], "Si": [[9.03, 9.4, 2.6], [6.66, 10.2, 7.96], [1.56, 3.55, 6.94], [4.19, 7.69, 1.81], [1.62, 8.56, 2.94], [6.22, 9.48, 3.28], [4.93, 8.82, 6.13], [7.99, 5.33, 7.51], [11.3, 2.35, 2.65], [2.67, 2.16, 2.45], [0.84, 11.35, 1.96], [10.89, 8.28, 9.07], [2.82, 3.21, 11.14], [6.13, 4.19, 5.37], [11.36, 11.0, 10.41], [3.95, 6.26, 4.61], [4.04, 11.33, 7.07], [3.91, 2.34, 5.29], [10.05, 7.34, 4.38], [1.66, 6.49, 8.29], [1.47, 7.24, 5.44], [7.63, 0.3, 2.24], [2.12, 1.22, 9.03], [11.22, 3.64, 0.07]]}}, "density": {"method": "The volume that VASP's r²SCAN+rVV10 gave after the learned potential's quench.", "known_error": "It was 4% from the measured density (root mean square) in 45 oxide glasses and dense films.", "g_per_cm3": 2.6}, "thermal_conductivity": {"method": "Calculated by the harmonic theory of Allen and Feldman, in r²SCAN+rVV10 without spin, by our plane-wave PAW DFT code. That relaxed the cell's atoms again at its volume, to 0.003 eV/Å, and found its force constants by perturbation theory, at 500 eV and Γ. They were interpolated to 4×4×4 wavevectors, with the long-ranged forces of the Born charges. A mode's diffusivity sums its couplings to the others by the heat flux, and we gave that sum's delta function a Gaussian's standard deviation of 1.4 meV, which is four spacings of the lower half of the modes. The modes have Bose–Einstein statistics, and the structure is frozen at every temperature. Anharmonicity, the long free paths of sound waves, any electrons' heat and a film's interfaces are left out.", "known_error": "It usually reads low, and it failed its check on films. For about 55 bulk oxide glasses at room temperature, it gave a median 0.8 of the measured value, and 0.65 to 1.1 for eight in ten. About a quarter of those were measured as diffusivities, which we multiplied by our own heat capacities. For 19 oxide and nitride films the median was 0.8 too, but that range was 0.5 to 1.6, and it predicted the changes between one laboratory's films no better than assuming none. In–Zn and In–Ga–Zn oxides read 0.45 to 0.75, and no oxide of Hf or Zr could be checked. Other temperatures are nearly unchecked, and the cold values can be much lower still, as Si₃N₄'s was at 100 K.", "at_300_k_w_per_m_k": 0.764, "along_x_y_and_z_at_300_k_w_per_m_k": [0.66, 0.775, 0.858], "by_temperature_w_per_m_k": {"100 K": 0.42, "150 K": 0.561, "200 K": 0.653, "250 K": 0.717, "300 K": 0.764, "400 K": 0.83, "500 K": 0.871, "600 K": 0.898}}, "dielectric_response": {"method": "Perturbation theory in r²SCAN+rVV10 by our DFT code, on a shifted 2×2×2 mesh, with the ions' part from the harmonic modes at Γ. One soft mode can dominate that part in a cell.", "known_error": "These weren't themselves checked against measurements. In 356 oxide cells both constants were a median 2% above those of a method in VASP, whose static constant erred by about 25% against measured oxides. That one was 1.6 to 1.8 times too high for five of nine films with much La or Zr, and only 0.4 to 0.6 of the four highest measured constants, those of Nb₂O₅, SrTa₂O₆, LaLuO₃ and a bismuth borate.", "electronic_dielectric_constant": 2.25, "static_dielectric_constant": 4.19, "mean_born_charges_e": {"Ge": 3.18, "O": -1.61, "Si": 3.24}}, "run_times": ["r²SCAN+rVV10 relaxation, perturbation theory with a field and Allen–Feldman sums in our DFT code (99 atoms): 551 s on 16 vCPUs (AMD EPYC)."]}